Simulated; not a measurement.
{"formula": "LiAg2PO4", "space_group": "I-4", "property": "refractive index and optical absorption", "method": {"name": "r²SCAN by independent particles, moved to HSE06's gap, without excitons, local fields, phonons or spin–orbit coupling", "program": "dft", "known_error": "In our tests on 54 crystals with direct gaps over 1.2 eV, it missed the refractive index measured below the gap by 3% on average, while Abbe numbers were about a quarter too high, and absorption near the edge was often only half the measured."}, "notes": ["The onsets share the error of HSE06's gap. In our tests on 80 compounds of Cu or Ag, HSE06 missed the measured gap by 0.35 eV on average, and was usually too narrow.", "The remaining notes are on the crystal's structure and ground state.", "r²SCAN puts Cu's and Ag's filled d levels too high, so such a compound's gap is typically 0.8 to 1.5 eV too narrow, and can close."], "structure": {"cell": {"a": 4.894, "c": 8.171}, "sites": [["Li", "2a", 0, 0, 0], ["Ag", "2b", 0, 0, 0.5], ["Ag", "2c", 0, 0.5, 0.25], ["P", "2d", 0, 0.5, 0.75], ["O", "8g", 0.1399, 0.2832, 0.8594]], "relaxed_in": "r²SCAN", "starting_structure": "a calculated one from the Alexandria database"}, "values": {"refractive_index_at_long_wavelengths": 1.83, "electronic_permittivity": 3.33, "refractive_index_at_589_nm": 1.86, "refractive_index_at_589_nm_by_polarisation": {"across c": 1.86, "along c": 1.85}, "birefringence_at_long_wavelengths": 0.012, "birefringence_at_589_nm": 0.017, "abbe_number": 35, "onset_of_direct_absorption_at_1_per_μm_eV": 3.52, "onset_above_band_gap_eV": 0.73, "onset_of_direct_absorption_at_10_per_μm_eV": 5.8, "direct_absorption_at_589_nm_per_μm": 0, "efficiency_of_an_ideal_solar_cell_0.5_μm_thick_by_direct_absorption_percent": 0.9}, "ground_state": {"method": "r²SCAN", "program": "dft", "energy_above_hull_meV_per_atom": 10, "magnetic_order": "none"}, "notes_on_the_results": {"notes": ["Every transition is moved up by 1.33 eV, which makes the least direct gap 3.43 eV, as in HSE06. The band gap in HSE06 is 2.79 eV, and without phonons nothing is absorbed between the two.", "The transition across r²SCAN's least direct gap, at Γ, is weak: its Kane energy 2|p|²/m is 0.10 eV, as a mean over polarisations (0.00 across c and 0.30 along c). The first transition at that point whose mean Kane energy is 1 eV or more lies 2.71 eV higher.", "The polarisations' onsets lie close together: their spread, from where one reaches 1 per μm to where all do, is 0.06 eV.", "Up to 10 eV, the mean ε₂, smoothed by 0.1 eV, has a peak of 4.0 at 9.5 eV.", "Sunlight (AM1.5G) offers 3.2 mA/cm² above the band gap of 2.79 eV, of which a film 500 nm thick on a mirror, with no reflection at its front, absorbs 0.4 by direct transitions. With only the radiative loss of a perfect absorber with that gap, a film's efficiency would be 0.9%. With so indirect a gap a real film also absorbs with a phonon's help, as silicon does, and could be far more efficient."]}, "run_times": {"this_property": ["HSE06 single point with band energies (8 atoms, 5×5×5 k-mesh, bands at 5 k-points): 14 s on 16 vCPUs (AMD EPYC).", "r²SCAN single point with independent-particle optics (8 atoms, 6×6×6 k-mesh, 58 bands, k·p interpolation between the k-points): 19 s on 4 vCPUs (AMD EPYC).", "r²SCAN single point with independent-particle optics (8 atoms, 6×6×6 k-mesh, 1 k-point for the optics, 12 empty bands): 9 s on 4 vCPUs (AMD EPYC).", "Together these used 5.6 vCPU-minutes."]}}